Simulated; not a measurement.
{"material": "amorphous Ba₀.₇La₀.₃O₁.₁₅ on GaN", "family": "amorphous insulators on GaN and silicon carbide", "design": {"channel": "GaN", "host": "Ba", "guest": "La", "share": 0.3, "nitrogen": 0}, "what": "one periodic stack of amorphous Ba₀.₇La₀.₃O₁.₁₅ and GaN(0001), with two interfaces", "formula": "Ba32Ga120La14H18N120O62", "method": "Quenched from the melt with the learned potential PET-MAD, and partly relaxed in r²SCAN with the channel's inner planes held. The barriers use this stack's line-up, HSE06 edges for the channel, and dielectric-dependent PBE0 edges for the vibrating glass. The channel is two mirrored halves, whose backs are capped with hydrogen and face each other across a gap.", "check_against_measurements": {"summary": "Barriers for holes were compared with 18 photoemission values from three groups, mostly of simple oxides on GaN. A change of insulator within one group's values was 0.63 eV off, against 1.03 eV for predicting no change, but among the metal oxides alone it was hardly better than predicting no change. Barriers for electrons failed the same check (1.6 eV off, no better than no change), and oxynitrides, the interface's own dipole and the other properties are unchecked.", "properties": {"barrier for holes": {"bar": "missed, with an error in a change of 0.63 eV, where 0.5 was allowed and predicting no change gives 1.03", "least_change_taken_as_resolved": "0.65 eV"}}, "failed": {"barrier for electrons": "an error in a change of 1.63 eV, against a bar of 0.50 and 1.60 for predicting no change"}}, "known_limit": "Against 12 measured cases on GaN and SiC, ten of this method's conduction edges were within about 0.8 eV, as often high as low. MgO's was about 3 eV too low, and that of an oxide of Al and Ti 1.5 eV too high. So a change in the barrier for electrons between insulators was no better than predicting none.", "caveats": ["By our own rule, a cell is partly crystallised if its cations' strongest Bragg peak is over half a perfect crystal's. Glassy ones have 0.15 to 0.4 of it, and some lie between.", "The hybrid's gaps of these glasses can miss those of real films by about 2 eV either way. Silica's is 9.9 eV against a measured 8.9 (Afanas'ev and Stesmans, 2000), and MgO's barriers on GaN are 2.3 eV for holes and 0.1 for electrons, against a measured 1.2 and 2.8 (Supardan and colleagues, 2019)."], "quench_ps": 13.8, "partly_crystallised": false, "strongest_bragg_peak_of_the_cations": 0.218, "barriers_ev": {"electrons": 1.004, "holes": 0.028}, "r2scan_gap_at_one_k_point_ev": 1.664, "largest_force_left_ev_angstrom": 0.134, "structure_from_learned_potential": {"lattice_angstrom": [[9.567, 5.524, 0.0], [-9.567, 5.524, 0.0], [0.0, 0.0, 53.326]], "sites_fractional": [["Ga", 0.0136, 0.5093, 0.528], ["Ga", 0.1685, 0.85, 0.5297], ["Ga", 0.0018, 0.0139, 0.5272], ["Ga", 0.1665, 0.3267, 0.5192], ["Ga", 0.3413, 0.6636, 0.5274], ["Ga", 0.3406, 0.1886, 0.5233], ["Ga", 0.4826, 0.4782, 0.5255], ["Ga", 0.6673, 0.8335, 0.5273], ["Ga", 0.4945, 0.9931, 0.5269], ["Ga", 0.6667, 0.3292, 0.5274], ["Ga", 0.8281, 0.6621, 0.5301], ["Ga", 0.8345, 0.164, 0.5191], ["N", 0.1763, 0.6796, 0.5164], ["N", 0.3355, 0.0118, 0.5153], ["N", 0.1676, 0.1637, 0.5111], ["N", 0.3292, 0.4961, 0.5122], ["N", 0.5013, 0.8318, 0.5141], ["N", 0.5141, 0.3366, 0.5112], ["N", 0.657, 0.6566, 0.5168], ["N", 0.8326, 0.9976, 0.5126], ["N", 0.6658, 0.1623, 0.5147], ["N", 0.8389, 0.499, 0.5165], ["N", 0.9942, 0.8364, 0.5169], ["N", 0.0016, 0.3354, 0.5141], ["Ga", 0.1689, 0.6698, 0.4788], ["Ga", 0.3329, 0.0005, 0.478], ["Ga", 0.1663, 0.1642, 0.4753], ["Ga", 0.3351, 0.502, 0.476], ["Ga", 0.5006, 0.8331, 0.4778], ["Ga", 0.5022, 0.3341, 0.4759], ["Ga", 0.6661, 0.6652, 0.4788], ["Ga", 0.8331, 0.9972, 0.4763], ["Ga", 0.6639, 0.1661, 0.477], ["Ga", 0.8337, 0.5004, 0.4788], ["Ga", 0.9991, 0.833, 0.479], ["Ga", 0.0004, 0.3357, 0.476], ["N", 0.0, 0.5, 0.4654], ["N", 0.1667, 0.8333, 0.4654], ["N", 0.0, 0.0, 0.4654], ["N", 0.1667, 0.3333, 0.4654], ["N", 0.3333, 0.6667, 0.4654], ["N", 0.3333, 0.1667, 0.4654], ["N", 0.5, 0.5, 0.4654], ["N", 0.6667, 0.8333, 0.4654], ["N", 0.5, 0.0, 0.4654], ["N", 0.6667, 0.3333, 0.4654], ["N", 0.8333, 0.6667, 0.4654], ["N", 0.8333, 0.1667, 0.4654], ["Ga", 0.0, 0.5, 0.4287], ["Ga", 0.1667, 0.8333, 0.4287], ["Ga", 0.0, 0.0, 0.4287], ["Ga", 0.1667, 0.3333, 0.4287], ["Ga", 0.3333, 0.6667, 0.4287], ["Ga", 0.3333, 0.1667, 0.4287], ["Ga", 0.5, 0.5, 0.4287], ["Ga", 0.6667, 0.8333, 0.4287], ["Ga", 0.5, 0.0, 0.4287], ["Ga", 0.6667, 0.3333, 0.4287], ["Ga", 0.8333, 0.6667, 0.4287], ["Ga", 0.8333, 0.1667, 0.4287], ["N", 0.1667, 0.6667, 0.4167], ["N", 0.3333, 1.0, 0.4167], ["N", 0.1667, 0.1667, 0.4167], ["N", 0.3333, 0.5, 0.4167], ["N", 0.5, 0.8333, 0.4167], ["N", 0.5, 0.3333, 0.4167], ["N", 0.6667, 0.6667, 0.4167], ["N", 0.8333, 1.0, 0.4167], ["N", 0.6667, 0.1667, 0.4167], ["N", 0.8333, 0.5, 0.4167], ["N", 0.0, 0.8333, 0.4167], ["N", 1.0, 0.3333, 0.4167], ["Ga", 0.1667, 0.6667, 0.38], ["Ga", 0.3333, 1.0, 0.38], ["Ga", 0.1667, 0.1667, 0.38], ["Ga", 0.3333, 0.5, 0.38], ["Ga", 0.5, 0.8333, 0.38], ["Ga", 0.5, 0.3333, 0.38], ["Ga", 0.6667, 0.6667, 0.38], ["Ga", 0.8333, 1.0, 0.38], ["Ga", 0.6667, 0.1667, 0.38], ["Ga", 0.8333, 0.5, 0.38], ["Ga", 0.0, 0.8333, 0.38], ["Ga", 1.0, 0.3333, 0.38], ["N", 0.0, 0.5, 0.368], ["N", 0.1667, 0.8333, 0.368], ["N", 0.0, 0.0, 0.368], ["N", 0.1667, 0.3333, 0.368], ["N", 0.3333, 0.6667, 0.368], ["N", 0.3333, 0.1667, 0.368], ["N", 0.5, 0.5, 0.368], ["N", 0.6667, 0.8333, 0.368], ["N", 0.5, 0.0, 0.368], ["N", 0.6667, 0.3333, 0.368], ["N", 0.8333, 0.6667, 0.368], ["N", 0.8333, 0.1667, 0.368], ["Ga", 0.0, 0.5, 0.3313], ["Ga", 0.1667, 0.8333, 0.3313], ["Ga", 0.0, 0.0, 0.3313], ["Ga", 0.1667, 0.3333, 0.3313], ["Ga", 0.3333, 0.6667, 0.3313], ["Ga", 0.3333, 0.1667, 0.3313], ["Ga", 0.5, 0.5, 0.3313], ["Ga", 0.6667, 0.8333, 0.3313], ["Ga", 0.5, 0.0, 0.3313], ["Ga", 0.6667, 0.3333, 0.3313], ["Ga", 0.8333, 0.6667, 0.3313], ["Ga", 0.8333, 0.1667, 0.3313], ["N", 0.1667, 0.6667, 0.3193], ["N", 0.3333, 1.0, 0.3193], ["N", 0.1667, 0.1667, 0.3193], ["N", 0.3333, 0.5, 0.3193], ["N", 0.5, 0.8333, 0.3193], ["N", 0.5, 0.3333, 0.3193], ["N", 0.6667, 0.6667, 0.3193], ["N", 0.8333, 1.0, 0.3193], ["N", 0.6667, 0.1667, 0.3193], ["N", 0.8333, 0.5, 0.3193], ["N", 0.0, 0.8333, 0.3193], ["N", 1.0, 0.3333, 0.3193], ["H", 0.3333, 1.0, 0.3002], ["H", 0.1667, 0.1667, 0.3002], ["H", 0.3333, 0.5, 0.3002], ["H", 0.5, 0.8333, 0.3002], ["H", 0.6667, 0.6667, 0.3002], ["H", 0.6667, 0.1667, 0.3002], ["H", 0.8333, 0.5, 0.3002], ["H", 0.0, 0.8333, 0.3002], ["H", 1.0, 0.3333, 0.3002], ["Ga", 0.9957, 0.5041, 0.9981], ["Ga", 0.1639, 0.8318, 0.0093], ["Ga", 0.0197, 0.0074, 0.0016], ["Ga", 0.1676, 0.3405, 0.0111], ["Ga", 0.3367, 0.6677, 0.9981], ["Ga", 0.3114, 0.1519, 0.0013], ["Ga", 0.4908, 0.4876, 0.9981], ["Ga", 0.6671, 0.8341, 0.997], ["Ga", 0.4958, 0.9993, 0.9987], ["Ga", 0.6633, 0.3272, 0.9977], ["Ga", 0.8324, 0.6692, 0.9986], ["Ga", 0.8398, 0.1621, 0.9983], ["N", 0.167, 0.6648, 0.0118], ["N", 0.3313, 0.999, 0.0137], ["N", 0.1665, 0.1747, 0.0162], ["N", 0.3368, 0.5057, 0.0131], ["N", 0.5007, 0.8347, 0.0109], ["N", 0.4908, 0.3197, 0.0105], ["N", 0.6598, 0.6611, 0.0099], ["N", 0.8415, 0.9961, 0.0108], ["N", 0.6703, 0.1632, 0.0105], ["N", 0.8279, 0.4986, 0.011], ["N", 0.9975, 0.8327, 0.0138], ["N", 0.9973, 0.3377, 0.0119], ["Ga", 0.167, 0.6633, 0.0493], ["Ga", 0.3364, 0.0022, 0.0502], ["Ga", 0.1667, 0.1652, 0.0518], ["Ga", 0.3384, 0.5047, 0.0499], ["Ga", 0.501, 0.8342, 0.0477], ["Ga", 0.4999, 0.3323, 0.0478], ["Ga", 0.6658, 0.6665, 0.0473], ["Ga", 0.8333, 0.9989, 0.0479], ["Ga", 0.6671, 0.1666, 0.0476], ["Ga", 0.8319, 0.4998, 0.0478], ["Ga", 0.9966, 0.8325, 0.0503], ["Ga", 0.9951, 0.3332, 0.0495], ["N", 0.0, 0.5, 0.0607], ["N", 0.1667, 0.8333, 0.0607], ["N", 0.0, 0.0, 0.0607], ["N", 0.1667, 0.3333, 0.0607], ["N", 0.3333, 0.6667, 0.0607], ["N", 0.3333, 0.1667, 0.0607], ["N", 0.5, 0.5, 0.0607], ["N", 0.6667, 0.8333, 0.0607], ["N", 0.5, 0.0, 0.0607], ["N", 0.6667, 0.3333, 0.0607], ["N", 0.8333, 0.6667, 0.0607], ["N", 0.8333, 0.1667, 0.0607], ["Ga", 0.0, 0.5, 0.0974], ["Ga", 0.1667, 0.8333, 0.0974], ["Ga", 0.0, 0.0, 0.0974], ["Ga", 0.1667, 0.3333, 0.0974], ["Ga", 0.3333, 0.6667, 0.0974], ["Ga", 0.3333, 0.1667, 0.0974], ["Ga", 0.5, 0.5, 0.0974], ["Ga", 0.6667, 0.8333, 0.0974], ["Ga", 0.5, 0.0, 0.0974], ["Ga", 0.6667, 0.3333, 0.0974], ["Ga", 0.8333, 0.6667, 0.0974], ["Ga", 0.8333, 0.1667, 0.0974], ["N", 0.1667, 0.6667, 0.1094], ["N", 0.3333, 1.0, 0.1094], ["N", 0.1667, 0.1667, 0.1094], ["N", 0.3333, 0.5, 0.1094], ["N", 0.5, 0.8333, 0.1094], ["N", 0.5, 0.3333, 0.1094], ["N", 0.6667, 0.6667, 0.1094], ["N", 0.8333, 1.0, 0.1094], ["N", 0.6667, 0.1667, 0.1094], ["N", 0.8333, 0.5, 0.1094], ["N", 0.0, 0.8333, 0.1094], ["N", 1.0, 0.3333, 0.1094], ["Ga", 0.1667, 0.6667, 0.1461], ["Ga", 0.3333, 1.0, 0.1461], ["Ga", 0.1667, 0.1667, 0.1461], ["Ga", 0.3333, 0.5, 0.1461], ["Ga", 0.5, 0.8333, 0.1461], ["Ga", 0.5, 0.3333, 0.1461], ["Ga", 0.6667, 0.6667, 0.1461], ["Ga", 0.8333, 1.0, 0.1461], ["Ga", 0.6667, 0.1667, 0.1461], ["Ga", 0.8333, 0.5, 0.1461], ["Ga", 0.0, 0.8333, 0.1461], ["Ga", 1.0, 0.3333, 0.1461], ["N", 0.0, 0.5, 0.1581], ["N", 0.1667, 0.8333, 0.1581], ["N", 0.0, 0.0, 0.1581], ["N", 0.1667, 0.3333, 0.1581], ["N", 0.3333, 0.6667, 0.1581], ["N", 0.3333, 0.1667, 0.1581], ["N", 0.5, 0.5, 0.1581], ["N", 0.6667, 0.8333, 0.1581], ["N", 0.5, 0.0, 0.1581], ["N", 0.6667, 0.3333, 0.1581], ["N", 0.8333, 0.6667, 0.1581], ["N", 0.8333, 0.1667, 0.1581], ["Ga", 0.0, 0.5, 0.1948], ["Ga", 0.1667, 0.8333, 0.1948], ["Ga", 0.0, 0.0, 0.1948], ["Ga", 0.1667, 0.3333, 0.1948], ["Ga", 0.3333, 0.6667, 0.1948], ["Ga", 0.3333, 0.1667, 0.1948], ["Ga", 0.5, 0.5, 0.1948], ["Ga", 0.6667, 0.8333, 0.1948], ["Ga", 0.5, 0.0, 0.1948], ["Ga", 0.6667, 0.3333, 0.1948], ["Ga", 0.8333, 0.6667, 0.1948], ["Ga", 0.8333, 0.1667, 0.1948], ["N", 0.1667, 0.6667, 0.2068], ["N", 0.3333, 1.0, 0.2068], ["N", 0.1667, 0.1667, 0.2068], ["N", 0.3333, 0.5, 0.2068], ["N", 0.5, 0.8333, 0.2068], ["N", 0.5, 0.3333, 0.2068], ["N", 0.6667, 0.6667, 0.2068], ["N", 0.8333, 1.0, 0.2068], ["N", 0.6667, 0.1667, 0.2068], ["N", 0.8333, 0.5, 0.2068], ["N", 0.0, 0.8333, 0.2068], ["N", 1.0, 0.3333, 0.2068], ["H", 0.3333, 1.0, 0.2259], ["H", 0.1667, 0.1667, 0.2259], ["H", 0.3333, 0.5, 0.2259], ["H", 0.5, 0.8333, 0.2259], ["H", 0.6667, 0.6667, 0.2259], ["H", 0.6667, 0.1667, 0.2259], ["H", 0.8333, 0.5, 0.2259], ["H", 0.0, 0.8333, 0.2259], ["H", 1.0, 0.3333, 0.2259], ["O", 0.4344, 0.4845, 0.7901], ["La", 0.8452, 0.3241, 0.7625], ["Ba", 0.2363, 0.212, 0.8778], ["Ba", 0.9056, 0.9294, 0.9424], ["Ba", 0.6137, 0.2111, 0.7016], ["Ba", 0.6173, 0.2738, 0.878], ["O", 0.8597, 0.5196, 0.6239], ["Ba", 0.3268, 0.3462, 0.6502], ["O", 0.8732, 0.7088, 0.9656], ["O", 0.4393, 0.1274, 0.8406], ["O", 0.4971, 0.0707, 0.6112], ["Ba", 0.2615, 0.7382, 0.5854], ["La", 0.8354, 0.5222, 0.9379], ["O", 0.1536, 0.1547, 0.8234], ["O", 0.2809, 0.0195, 0.7841], ["O", 0.0444, 0.5034, 0.5619], ["O", 0.1497, 0.935, 0.8724], ["O", 0.1631, 0.0553, 0.9748], ["O", 0.7039, 0.8656, 0.5605], ["O", 0.8783, 0.1636, 0.9648], ["Ba", 0.8641, 0.0337, 0.646], ["O", 0.3527, 0.0248, 0.6925], ["O", 0.3328, 0.588, 0.6822], ["O", 0.2369, 0.7514, 0.6344], ["O", 0.8017, 0.3226, 0.9155], ["O", 0.9138, 0.5797, 0.7696], ["O", 0.6368, 0.2947, 0.5615], ["O", 0.2903, 0.7998, 0.8232], ["O", 0.7885, 0.5294, 0.8629], ["O", 0.8373, 0.2436, 0.6039], ["Ba", 0.4574, 0.7449, 0.6443], ["O", 0.4751, 0.9719, 0.5609], ["O", 0.6668, 0.8676, 0.6132], ["Ba", 0.3609, 0.8766, 0.8754], ["O", 0.6634, 0.3225, 0.9631], ["O", 0.1038, 0.8181, 0.7352], ["Ba", 0.291, 0.564, 0.8314], ["O", 0.1066, 0.2637, 0.9112], ["O", 0.0147, 0.3727, 0.8429], ["O", 0.4275, 0.3875, 0.736], ["La", 0.6729, 0.0306, 0.586], ["La", 0.8441, 0.448, 0.5832], ["O", 0.3994, 0.4088, 0.8473], ["Ba", 0.1829, 0.3423, 0.5827], ["Ba", 0.567, 0.5825, 0.8757], ["Ba", 0.5494, 0.5854, 0.7006], ["O", 0.3221, 0.6499, 0.9641], ["O", 0.7882, 0.7278, 0.911], ["La", 0.3964, 0.1314, 0.58], ["O", 0.3626, 0.6469, 0.8779], ["La", 0.9758, 0.2396, 0.7065], ["O", 0.9655, 0.7764, 0.8167], ["La", 0.9431, 0.7335, 0.8815], ["O", 0.0085, 0.522, 0.9641], ["O", 0.7777, 0.1119, 0.7887], ["Ba", 0.2745, 0.4806, 0.7537], ["La", 0.1809, 0.9481, 0.8274], ["O", 0.0821, 0.1707, 0.6759], ["Ba", 0.2011, 0.7427, 0.7755], ["O", 0.6709, 0.8512, 0.9628], ["La", 0.4034, 0.2948, 0.8137], ["Ba", 0.2225, 0.7887, 0.9468], ["O", 0.8174, 0.6416, 0.5646], ["Ba", 0.5711, 0.6372, 0.5847], ["Ba", 0.6815, 0.2695, 0.6392], ["Ba", 0.4096, 0.2268, 0.9419], ["Ba", 0.9625, 0.8943, 0.5855], ["Ba", 0.6788, 0.9169, 0.75], ["O", 0.8259, 0.2372, 0.6739], ["O", 0.3705, 0.6227, 0.5594], ["Ba", 0.2855, 0.7777, 0.7062], ["O", 0.0263, 0.453, 0.7281], ["O", 0.2759, 0.1789, 0.6093], ["Ba", 0.0399, 0.4289, 0.8889], ["O", 0.37, 0.3278, 0.5507], ["O", 0.3446, 0.5229, 0.6177], ["La", 0.8169, 0.6637, 0.6517], ["O", 0.4049, 0.7681, 0.7476], ["O", 0.0241, 0.0876, 0.7338], ["O", 0.064, 0.3979, 0.7863], ["O", 0.4825, 0.3674, 0.9033], ["Ba", 0.12, 0.3619, 0.9516], ["O", 0.9772, 0.663, 0.681], ["Ba", 0.0038, 0.9278, 0.6973], ["Ba", 0.8773, 0.5166, 0.8189], ["La", 0.9867, 0.2157, 0.8134], ["Ba", 0.07, 0.527, 0.6532], ["Ba", 0.2792, 0.1172, 0.7378], ["O", 0.7557, 0.8082, 0.6765], ["Ba", 0.242, 0.9729, 0.644], ["O", 0.7116, 0.3914, 0.7346], ["O", 0.458, 0.0104, 0.9658], ["O", 0.5974, 0.4522, 0.664], ["La", 0.9191, 0.5949, 0.7239], ["La", 0.6186, 0.4877, 0.7633], ["O", 0.1798, 0.8976, 0.5636], ["Ba", 0.5112, 0.643, 0.9371], ["O", 0.7489, 0.7064, 0.7415], ["O", 0.9771, 0.8797, 0.6346], ["O", 0.5045, 0.0512, 0.9102], ["O", 0.0434, 0.6552, 0.911], ["Ba", 0.9588, 0.8532, 0.7705], ["O", 0.4347, 0.4403, 0.9655], ["O", 0.6325, 0.3311, 0.7934], ["Ba", 0.5215, 0.0549, 0.8023], ["O", 0.7614, 0.1477, 0.7304], ["O", 0.0256, 0.1075, 0.5571], ["La", 0.6697, 0.1242, 0.941]]}, "structure_after_r2scan": {"lattice_angstrom": [[9.567, 5.524, 0.0], [-9.567, 5.524, 0.0], [0.0, 0.0, 53.326]], "sites_fractional": [["Ga", 0.0133, 0.5089, 0.5278], ["Ga", 0.169, 0.8512, 0.529], ["Ga", 0.0014, 0.0165, 0.5243], ["Ga", 0.1571, 0.3123, 0.5248], ["Ga", 0.3402, 0.6602, 0.5276], ["Ga", 0.3411, 0.186, 0.5223], ["Ga", 0.4794, 0.4763, 0.5257], ["Ga", 0.6685, 0.8363, 0.5273], ["Ga", 0.4966, 0.9936, 0.5267], ["Ga", 0.6687, 0.3293, 0.5274], ["Ga", 0.8279, 0.6637, 0.5303], ["Ga", 0.8445, 0.1659, 0.5221], ["N", 0.1767, 0.6807, 0.5164], ["N", 0.3377, 0.0109, 0.5146], ["N", 0.1706, 0.1626, 0.5102], ["N", 0.3219, 0.4883, 0.5133], ["N", 0.5005, 0.8304, 0.5141], ["N", 0.515, 0.337, 0.5114], ["N", 0.6559, 0.6572, 0.5171], ["N", 0.8307, 0.9966, 0.5117], ["N", 0.6714, 0.1624, 0.5154], ["N", 0.8387, 0.5013, 0.5165], ["N", 0.9939, 0.8372, 0.5165], ["N", 0.0033, 0.3392, 0.5136], ["Ga", 0.169, 0.6696, 0.479], ["Ga", 0.3333, 0.0007, 0.4779], ["Ga", 0.1669, 0.1663, 0.4752], ["Ga", 0.332, 0.4992, 0.4774], ["Ga", 0.5002, 0.8325, 0.478], ["Ga", 0.5026, 0.3347, 0.4761], ["Ga", 0.6654, 0.665, 0.4792], ["Ga", 0.8324, 0.9984, 0.4761], ["Ga", 0.6661, 0.1662, 0.4779], ["Ga", 0.8342, 0.5006, 0.479], ["Ga", 0.9989, 0.8333, 0.4789], ["Ga", 0.0015, 0.3358, 0.477], ["N", 0.0, 0.5, 0.4654], ["N", 0.1667, 0.8333, 0.4654], ["N", 0.0, 0.0, 0.4654], ["N", 0.1667, 0.3333, 0.4654], ["N", 0.3333, 0.6667, 0.4654], ["N", 0.3333, 0.1667, 0.4654], ["N", 0.5, 0.5, 0.4654], ["N", 0.6667, 0.8333, 0.4654], ["N", 0.5, 0.0, 0.4654], ["N", 0.6667, 0.3333, 0.4654], ["N", 0.8333, 0.6667, 0.4654], ["N", 0.8333, 0.1667, 0.4654], ["Ga", 0.0, 0.5, 0.4287], ["Ga", 0.1667, 0.8333, 0.4287], ["Ga", 0.0, 0.0, 0.4287], ["Ga", 0.1667, 0.3333, 0.4287], ["Ga", 0.3333, 0.6667, 0.4287], ["Ga", 0.3333, 0.1667, 0.4287], ["Ga", 0.5, 0.5, 0.4287], ["Ga", 0.6667, 0.8333, 0.4287], ["Ga", 0.5, 0.0, 0.4287], ["Ga", 0.6667, 0.3333, 0.4287], ["Ga", 0.8333, 0.6667, 0.4287], ["Ga", 0.8333, 0.1667, 0.4287], ["N", 0.1667, 0.6667, 0.4167], ["N", 0.3333, 1.0, 0.4167], ["N", 0.1667, 0.1667, 0.4167], ["N", 0.3333, 0.5, 0.4167], ["N", 0.5, 0.8333, 0.4167], ["N", 0.5, 0.3333, 0.4167], ["N", 0.6667, 0.6667, 0.4167], ["N", 0.8333, 1.0, 0.4167], ["N", 0.6667, 0.1667, 0.4167], ["N", 0.8333, 0.5, 0.4167], ["N", 0.0, 0.8333, 0.4167], ["N", 1.0, 0.3333, 0.4167], ["Ga", 0.1667, 0.6667, 0.38], ["Ga", 0.3333, 1.0, 0.38], ["Ga", 0.1667, 0.1667, 0.38], ["Ga", 0.3333, 0.5, 0.38], ["Ga", 0.5, 0.8333, 0.38], ["Ga", 0.5, 0.3333, 0.38], ["Ga", 0.6667, 0.6667, 0.38], ["Ga", 0.8333, 1.0, 0.38], ["Ga", 0.6667, 0.1667, 0.38], ["Ga", 0.8333, 0.5, 0.38], ["Ga", 0.0, 0.8333, 0.38], ["Ga", 1.0, 0.3333, 0.38], ["N", 0.0, 0.5, 0.368], ["N", 0.1667, 0.8333, 0.368], ["N", 0.0, 0.0, 0.368], ["N", 0.1667, 0.3333, 0.368], ["N", 0.3333, 0.6667, 0.368], ["N", 0.3333, 0.1667, 0.368], ["N", 0.5, 0.5, 0.368], ["N", 0.6667, 0.8333, 0.368], ["N", 0.5, 0.0, 0.368], ["N", 0.6667, 0.3333, 0.368], ["N", 0.8333, 0.6667, 0.368], ["N", 0.8333, 0.1667, 0.368], ["Ga", 0.0, 0.5, 0.3313], ["Ga", 0.1667, 0.8333, 0.3313], ["Ga", 0.0, 0.0, 0.3313], ["Ga", 0.1667, 0.3333, 0.3313], ["Ga", 0.3333, 0.6667, 0.3313], ["Ga", 0.3333, 0.1667, 0.3313], ["Ga", 0.5, 0.5, 0.3313], ["Ga", 0.6667, 0.8333, 0.3313], ["Ga", 0.5, 0.0, 0.3313], ["Ga", 0.6667, 0.3333, 0.3313], ["Ga", 0.8333, 0.6667, 0.3313], ["Ga", 0.8333, 0.1667, 0.3313], ["N", 0.1667, 0.6667, 0.3193], ["N", 0.3333, 1.0, 0.3193], ["N", 0.1667, 0.1667, 0.3193], ["N", 0.3333, 0.5, 0.3193], ["N", 0.5, 0.8333, 0.3193], ["N", 0.5, 0.3333, 0.3193], ["N", 0.6667, 0.6667, 0.3193], ["N", 0.8333, 1.0, 0.3193], ["N", 0.6667, 0.1667, 0.3193], ["N", 0.8333, 0.5, 0.3193], ["N", 0.0, 0.8333, 0.3193], ["N", 1.0, 0.3333, 0.3193], ["H", 0.3333, 1.0, 0.3002], ["H", 0.1667, 0.1667, 0.3002], ["H", 0.3333, 0.5, 0.3002], ["H", 0.5, 0.8333, 0.3002], ["H", 0.6667, 0.6667, 0.3002], ["H", 0.6667, 0.1667, 0.3002], ["H", 0.8333, 0.5, 0.3002], ["H", 0.0, 0.8333, 0.3002], ["H", 1.0, 0.3333, 0.3002], ["Ga", 0.9995, 0.5047, 0.9987], ["Ga", 0.1649, 0.8333, 0.0064], ["Ga", 0.0193, 0.0077, 0.0012], ["Ga", 0.1671, 0.3402, 0.0103], ["Ga", 0.3397, 0.6692, 0.9976], ["Ga", 0.3127, 0.1554, 0.0004], ["Ga", 0.4859, 0.4828, 0.9991], ["Ga", 0.6684, 0.8397, 0.997], ["Ga", 0.4956, 0.9996, 0.9986], ["Ga", 0.6633, 0.3263, 0.9977], ["Ga", 0.8242, 0.6656, 0.9978], ["Ga", 0.8412, 0.1644, 0.9979], ["N", 0.1703, 0.6679, 0.0117], ["N", 0.3302, 0.0006, 0.0132], ["N", 0.1668, 0.175, 0.016], ["N", 0.335, 0.5059, 0.0135], ["N", 0.5013, 0.8364, 0.0112], ["N", 0.4927, 0.3192, 0.0113], ["N", 0.655, 0.6614, 0.0101], ["N", 0.8433, 0.9989, 0.0111], ["N", 0.6708, 0.163, 0.0106], ["N", 0.8292, 0.4996, 0.0107], ["N", 0.9955, 0.8297, 0.0124], ["N", 0.9976, 0.3379, 0.0125], ["Ga", 0.1677, 0.665, 0.0487], ["Ga", 0.3354, 0.0017, 0.0495], ["Ga", 0.167, 0.1656, 0.0514], ["Ga", 0.3376, 0.5045, 0.0498], ["Ga", 0.5008, 0.8341, 0.0476], ["Ga", 0.4999, 0.3316, 0.0479], ["Ga", 0.6649, 0.6666, 0.0472], ["Ga", 0.8337, 0.9994, 0.0478], ["Ga", 0.6671, 0.1663, 0.0474], ["Ga", 0.8318, 0.4999, 0.0475], ["Ga", 0.9971, 0.8319, 0.0493], ["Ga", 0.9955, 0.3333, 0.0494], ["N", 0.0, 0.5, 0.0607], ["N", 0.1667, 0.8333, 0.0607], ["N", 0.0, 0.0, 0.0607], ["N", 0.1667, 0.3333, 0.0607], ["N", 0.3333, 0.6667, 0.0607], ["N", 0.3333, 0.1667, 0.0607], ["N", 0.5, 0.5, 0.0607], ["N", 0.6667, 0.8333, 0.0607], ["N", 0.5, 0.0, 0.0607], ["N", 0.6667, 0.3333, 0.0607], ["N", 0.8333, 0.6667, 0.0607], ["N", 0.8333, 0.1667, 0.0607], ["Ga", 0.0, 0.5, 0.0974], ["Ga", 0.1667, 0.8333, 0.0974], ["Ga", 0.0, 0.0, 0.0974], ["Ga", 0.1667, 0.3333, 0.0974], ["Ga", 0.3333, 0.6667, 0.0974], ["Ga", 0.3333, 0.1667, 0.0974], ["Ga", 0.5, 0.5, 0.0974], ["Ga", 0.6667, 0.8333, 0.0974], ["Ga", 0.5, 0.0, 0.0974], ["Ga", 0.6667, 0.3333, 0.0974], ["Ga", 0.8333, 0.6667, 0.0974], ["Ga", 0.8333, 0.1667, 0.0974], ["N", 0.1667, 0.6667, 0.1094], ["N", 0.3333, 1.0, 0.1094], ["N", 0.1667, 0.1667, 0.1094], ["N", 0.3333, 0.5, 0.1094], ["N", 0.5, 0.8333, 0.1094], ["N", 0.5, 0.3333, 0.1094], ["N", 0.6667, 0.6667, 0.1094], ["N", 0.8333, 1.0, 0.1094], ["N", 0.6667, 0.1667, 0.1094], ["N", 0.8333, 0.5, 0.1094], ["N", 0.0, 0.8333, 0.1094], ["N", 1.0, 0.3333, 0.1094], ["Ga", 0.1667, 0.6667, 0.1461], ["Ga", 0.3333, 1.0, 0.1461], ["Ga", 0.1667, 0.1667, 0.1461], ["Ga", 0.3333, 0.5, 0.1461], ["Ga", 0.5, 0.8333, 0.1461], ["Ga", 0.5, 0.3333, 0.1461], ["Ga", 0.6667, 0.6667, 0.1461], ["Ga", 0.8333, 1.0, 0.1461], ["Ga", 0.6667, 0.1667, 0.1461], ["Ga", 0.8333, 0.5, 0.1461], ["Ga", 0.0, 0.8333, 0.1461], ["Ga", 1.0, 0.3333, 0.1461], ["N", 0.0, 0.5, 0.1581], ["N", 0.1667, 0.8333, 0.1581], ["N", 0.0, 0.0, 0.1581], ["N", 0.1667, 0.3333, 0.1581], ["N", 0.3333, 0.6667, 0.1581], ["N", 0.3333, 0.1667, 0.1581], ["N", 0.5, 0.5, 0.1581], ["N", 0.6667, 0.8333, 0.1581], ["N", 0.5, 0.0, 0.1581], ["N", 0.6667, 0.3333, 0.1581], ["N", 0.8333, 0.6667, 0.1581], ["N", 0.8333, 0.1667, 0.1581], ["Ga", 0.0, 0.5, 0.1948], ["Ga", 0.1667, 0.8333, 0.1948], ["Ga", 0.0, 0.0, 0.1948], ["Ga", 0.1667, 0.3333, 0.1948], ["Ga", 0.3333, 0.6667, 0.1948], ["Ga", 0.3333, 0.1667, 0.1948], ["Ga", 0.5, 0.5, 0.1948], ["Ga", 0.6667, 0.8333, 0.1948], ["Ga", 0.5, 0.0, 0.1948], ["Ga", 0.6667, 0.3333, 0.1948], ["Ga", 0.8333, 0.6667, 0.1948], ["Ga", 0.8333, 0.1667, 0.1948], ["N", 0.1667, 0.6667, 0.2068], ["N", 0.3333, 1.0, 0.2068], ["N", 0.1667, 0.1667, 0.2068], ["N", 0.3333, 0.5, 0.2068], ["N", 0.5, 0.8333, 0.2068], ["N", 0.5, 0.3333, 0.2068], ["N", 0.6667, 0.6667, 0.2068], ["N", 0.8333, 1.0, 0.2068], ["N", 0.6667, 0.1667, 0.2068], ["N", 0.8333, 0.5, 0.2068], ["N", 0.0, 0.8333, 0.2068], ["N", 1.0, 0.3333, 0.2068], ["H", 0.3333, 1.0, 0.2259], ["H", 0.1667, 0.1667, 0.2259], ["H", 0.3333, 0.5, 0.2259], ["H", 0.5, 0.8333, 0.2259], ["H", 0.6667, 0.6667, 0.2259], ["H", 0.6667, 0.1667, 0.2259], ["H", 0.8333, 0.5, 0.2259], ["H", 0.0, 0.8333, 0.2259], ["H", 1.0, 0.3333, 0.2259], ["O", 0.4185, 0.4952, 0.7903], ["La", 0.8285, 0.3318, 0.7634], ["Ba", 0.2368, 0.2148, 0.8767], ["Ba", 0.9189, 0.9622, 0.941], ["Ba", 0.5965, 0.217, 0.7019], ["Ba", 0.6262, 0.3011, 0.8783], ["O", 0.8517, 0.5207, 0.6244], ["Ba", 0.3206, 0.3634, 0.6559], ["O", 0.8214, 0.6838, 0.9641], ["O", 0.4322, 0.1515, 0.8433], ["O", 0.4864, 0.0782, 0.6113], ["Ba", 0.2589, 0.7442, 0.5846], ["La", 0.8524, 0.5162, 0.9398], ["O", 0.1413, 0.1681, 0.8254], ["O", 0.2768, 0.0438, 0.7851], ["O", 0.0432, 0.5101, 0.5619], ["O", 0.1395, 0.9385, 0.8715], ["O", 0.16, 0.0544, 0.9744], ["O", 0.7138, 0.8864, 0.5599], ["O", 0.8865, 0.1748, 0.9649], ["Ba", 0.8573, 0.0391, 0.6461], ["O", 0.3294, 0.0315, 0.691], ["O", 0.3276, 0.5895, 0.6808], ["O", 0.229, 0.7495, 0.6328], ["O", 0.8011, 0.3211, 0.9153], ["O", 0.8969, 0.5855, 0.7684], ["O", 0.6387, 0.3005, 0.5616], ["O", 0.2936, 0.8237, 0.8231], ["O", 0.7667, 0.5559, 0.8628], ["O", 0.8338, 0.2516, 0.6043], ["Ba", 0.452, 0.7518, 0.6442], ["O", 0.47, 0.9742, 0.5605], ["O", 0.6564, 0.8775, 0.6129], ["Ba", 0.3568, 0.8984, 0.872], ["O", 0.6629, 0.317, 0.9634], ["O", 0.0925, 0.8267, 0.7346], ["Ba", 0.2721, 0.5747, 0.8291], ["O", 0.1093, 0.251, 0.9132], ["O", 0.0008, 0.3936, 0.8447], ["O", 0.4167, 0.4008, 0.7358], ["La", 0.6669, 0.0425, 0.5864], ["La", 0.844, 0.4567, 0.5837], ["O", 0.3809, 0.4299, 0.848], ["Ba", 0.1931, 0.3588, 0.5858], ["Ba", 0.5451, 0.6015, 0.8769], ["Ba", 0.5535, 0.6049, 0.7015], ["O", 0.3422, 0.65, 0.9638], ["O", 0.7836, 0.7777, 0.9085], ["La", 0.3908, 0.1359, 0.5789], ["O", 0.3278, 0.6564, 0.8806], ["La", 0.9515, 0.2329, 0.7075], ["O", 0.9623, 0.7887, 0.8129], ["La", 0.9323, 0.7451, 0.8834], ["O", 0.0232, 0.5243, 0.9649], ["O", 0.7669, 0.1274, 0.7914], ["Ba", 0.2582, 0.4887, 0.7531], ["La", 0.1652, 0.961, 0.8259], ["O", 0.0708, 0.1853, 0.6753], ["Ba", 0.1812, 0.7539, 0.7756], ["O", 0.6809, 0.8735, 0.9634], ["La", 0.3928, 0.3131, 0.8147], ["Ba", 0.2763, 0.7944, 0.9379], ["O", 0.821, 0.6539, 0.5648], ["Ba", 0.5828, 0.6575, 0.5852], ["Ba", 0.6723, 0.2764, 0.6398], ["Ba", 0.4044, 0.2176, 0.9399], ["Ba", 0.9756, 0.9229, 0.5853], ["Ba", 0.6455, 0.9174, 0.7531], ["O", 0.8018, 0.2285, 0.6746], ["O", 0.3721, 0.627, 0.56], ["Ba", 0.272, 0.7868, 0.7049], ["O", 0.0082, 0.4499, 0.7284], ["O", 0.2383, 0.1576, 0.6044], ["Ba", 0.061, 0.4447, 0.8897], ["O", 0.36, 0.3204, 0.5503], ["O", 0.3546, 0.5271, 0.6187], ["La", 0.8153, 0.6697, 0.6519], ["O", 0.3799, 0.7717, 0.7473], ["O", 0.0236, 0.0961, 0.7335], ["O", 0.0539, 0.4156, 0.7883], ["O", 0.4935, 0.3908, 0.9055], ["Ba", 0.1445, 0.368, 0.9518], ["O", 0.9818, 0.6726, 0.6805], ["Ba", 0.0185, 0.9447, 0.6958], ["Ba", 0.8606, 0.5314, 0.8189], ["La", 0.9751, 0.234, 0.8151], ["Ba", 0.0628, 0.527, 0.6533], ["Ba", 0.2753, 0.1328, 0.7391], ["O", 0.7592, 0.8168, 0.676], ["Ba", 0.2359, 0.9754, 0.6414], ["O", 0.6972, 0.401, 0.7341], ["O", 0.4575, 0.0056, 0.9658], ["O", 0.597, 0.4586, 0.6658], ["La", 0.9116, 0.5964, 0.7234], ["La", 0.6061, 0.4996, 0.7632], ["O", 0.1776, 0.907, 0.5622], ["Ba", 0.5657, 0.6381, 0.9418], ["O", 0.7174, 0.7215, 0.7436], ["O", 0.9675, 0.8817, 0.6319], ["O", 0.4893, 0.0542, 0.912], ["O", 0.0342, 0.6612, 0.912], ["Ba", 0.9424, 0.8701, 0.7676], ["O", 0.4162, 0.4152, 0.9679], ["O", 0.6205, 0.3462, 0.7945], ["Ba", 0.5115, 0.0736, 0.8044], ["O", 0.7397, 0.1488, 0.7322], ["O", 0.0228, 0.1604, 0.5492], ["La", 0.671, 0.1245, 0.9405]]}, "definitions": "The barrier for holes is the channel's valence edge less the insulator's, and that for electrons is the insulator's conduction edge less the channel's. By our own rule, the glass's valence edge passes over one filled level for every 20 anions, which in oxides usually puts it 0.2 to 0.7 eV under the highest, and with nitrogen can put it further. Its conduction edge passes over up to as many empty levels that are spread over fewer than ten atoms.", "run_times": ["r²SCAN and HSE06 on the channel's crystal (4 atoms): 11 s on 16 vCPUs (Intel Xeon).", "melt, quench and vibrations of the glass with PET-MAD, 6 runs (86 atoms): 1,152 to 1,899 s each on 4 vCPUs (AMD EPYC).", "r²SCAN relaxation of the glass in the DFT code, 6 runs (86 atoms): 140 to 1,143 s each on 16 vCPUs (AMD EPYC, Intel Xeon).", "levels of the glass in the DFT code, once with HSE06 and twice with dielectric-dependent PBE0, 6 runs (86 atoms): 268 to 925 s each on 16 vCPUs (AMD EPYC, Intel Xeon).", "melt and quench of the insulator on the channel with PET-MAD, 10 runs (276 atoms): 622 to 3,044 s each on 16 vCPUs (AMD EPYC, Intel Xeon).", "r²SCAN relaxation of the stack in the DFT code, 10 runs (366 atoms): 561 to 1,652 s each on 16 vCPUs (AMD EPYC, Intel Xeon)."]}